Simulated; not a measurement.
{"material": "Sb on 6H-SiC(0001)", "family": "contacts to silicon carbide", "design": {"semiconductor": "6H-SiC", "face": "(0001)", "contact": "Sb"}, "name": "Sb on 6H-SiC(0001)", "semiconductor": "6H-SiC", "semiconductor_face": "(0001)", "contact": "Sb", "contact_structure": "arsenic type", "contact_space_group": "R-3m", "spin": "none, so any magnetic order is left out", "terminating_element": null, "segregated_element": null, "method": "Periodic cells of alternating semiconductor and contact, each with two interfaces and its own orientation of the contact, which takes the strain. The learned potential PET-MAD chose each cell's endings and arrangement. Our DFT code then relaxed all but the semiconductor's middle in r²SCAN (PAW, 480 eV). A barrier joins r²SCAN's Fermi level to the bulk's HSE06 band edges through the electrostatic potential in that middle, with spin–orbit coupling in the valence edge. It is the named face's, and the interface energy is the mean of that face's and the opposite one's. The interface energy is against the bulk semiconductor and the strained contact, whose strain energy is the learned potential's, at the chemical potentials given, which are in the middle of any range that is left free, and against the pure element for any added atoms. That with no reservoir has each cell at the potentials that favour it least, of those that the two crystals allow. A relaxation has settled once its forces are under 0.12 eV/Å and the next step promises under 0.03 eV, or once they are under 0.35 eV/Å and two steps have gained under 0.03 eV.", "check_against_measurements": {"summary": "This method failed its comparison with measurements on such contacts. Against 8 published barriers of cleanly laid or reacted contacts on bare 6H-SiC, it was 0.39 eV off (root mean square), and 0.18 eV too high on average. Seven more, on oxygen-covered 3C-SiC, were 0.71 eV too low. Over all 15, the difference between two contacts was 0.51 eV off, which is worse than the 0.41 eV of predicting none, and had the right sign in only 12 of 23 pairs that differ by 0.2 eV or more. Most compounds, and interface energies, are unchecked. The calculated gaps are 0.11 to 0.14 eV under the measured ones in Hara's thesis (Kyoto University). So these values are this method's, and aren't known to be a real contact's.", "properties": {}}, "notes": ["on this polar face the barrier is rough, as the potential's slope in the semiconductor's middle is followed in a straight line to the face", "every interface is clean and at 0 K; the search lets the outer 3 to 4 Å of each crystal mix, which for a reactive metal can take up most or all of the contact, as that may be only 11 Å thick", "the search is short and can miss the lowest arrangement, and the barriers have no image lowering or band bending", "the k-mesh is shifted to leave out the zone's centre, so states at a band's very edge aren't sampled; a negative barrier means that the Fermi level lies in the band, and its size is rough", "VASP supplied the band edges' small steps from the k-mesh to the true extrema, and the spin–orbit shift", "the search could add or remove outer atoms, so the element that meets the contact needn't be the one that usually ends this face"], "electron_barrier_eV": 0.65, "hole_barrier_eV": 2.26, "hse06_band_gap_eV": 2.91, "interface_energy_J_per_m2": 1.51, "interface_energy_with_no_reservoir_J_per_m2": 1.51, "values_are": "means over the cells", "cells_without_a_result": 0, "barrier_standard_error_eV": 0.17, "barrier_standard_error_is": "from these cells' scatter", "chemical_potentials_against_the_elements_eV": {"Si": -0.36, "C": -0.36, "Sb": 0.0}, "cells": [{"contact_face": "(0001)", "contact_strains_percent": [-6.2, -6.2], "area_angstrom2": 57.4, "formula": "C63Sb29Si63", "electron_barrier_eV": 0.49, "hole_barrier_eV": 2.42, "interface_energy_J_per_m2": 1.38, "rough_electron_barrier_at_the_opposite_face_eV": 1.67, "k_mesh": [4, 4, 1], "largest_force_eV_per_angstrom": 0.06, "relaxation_settled": true, "thickest_mixed_layer_angstrom": 0.0, "contact_atoms": 29, "contact_atoms_over_3.6_angstrom_from_the_semiconductors": 16, "structure_from_the_learned_potential": {"lattice_angstrom": [[-1.538, 7.993, 0.0], [-6.153, -5.329, 0.0], [-1.512, 1.772, 38.698]], "species": ["Sb", "Sb", "Sb", "Sb", "Sb", "Sb", "C", "C", "C", "C", "C", "C", "C", "Si", "Si", "Si", "Si", "Si", "Si", "Si", "C", "C", "C", "C", "C", "C", "C", "Si", "Si", "Si", "Si", "Si", "Si", "Si", "C", "C", "C", "C", "C", "C", "C", "Si", "Si", "Si", "Si", "Si", "Si", "Si", "C", "C", "C", "C", "C", "C", "C", "Si", "Si", "Si", "Si", "Si", "Si", "Si", "C", "C", "C", "C", "C", "C", "C", "Si", "Si", "Si", "Si", "Si", "Si", "Si", "C", "C", "C", "C", "C", "C", "C", "Si", "Si", "Si", "Si", "Si", "Si", "Si", "C", "C", "C", "C", "C", "C", "C", "Si", "Si", "Si", "Si", "Si", "Si", "Si", "C", "C", "C", "C", "C", "C", "C", "Si", "Si", "Si", "Si", "Si", "Si", "Si", "C", "C", "C", "C", "C", "C", "C", "Si", "Si", "Si", "Si", "Si", "Si", "Si", "Sb", "Sb", "Sb", "Sb", "Sb", "Sb", "Sb", "Sb", "Sb", "Sb", "Sb", "Sb", "Sb", "Sb", "Sb", "Sb", "Sb", "Sb", "Sb", "Sb", "Sb", "Sb", "Sb"], "cartesian_positions_angstrom": [[-6.021, -1.818, -12.565], [-1.633, 0.786, -12.562], [-3.112, 3.683, -12.563], [-4.581, 0.752, -12.566], [-1.67, 6.251, -12.564], [-6.052, 3.647, -12.566], [-6.148, -1.783, -10.363], [-4.622, 0.877, -10.362], [-1.548, 0.884, -10.36], [-6.144, 3.553, -10.363], [-1.546, 6.225, -10.361], [-3.077, 3.56, -10.36], [-3.078, -1.777, -10.33], [-1.591, -0.916, -9.779], [-4.569, -0.92, -9.78], [-4.614, 4.498, -9.779], [-6.155, 1.776, -9.773], [-1.534, 4.443, -9.77], [-6.155, -3.561, -9.77], [-3.085, 1.779, -9.769], [-6.154, 1.776, -7.877], [-6.154, -3.555, -7.876], [-1.538, 4.442, -7.876], [-3.08, 1.775, -7.875], [-4.624, -0.885, -7.862], [-4.615, 4.433, -7.861], [-1.532, -0.884, -7.861], [-4.611, -2.663, -7.243], [-3.082, 5.332, -7.242], [-3.078, -0.007, -7.242], [-1.54, 2.664, -7.244], [-6.155, -5.331, -7.241], [-4.617, 2.666, -7.241], [-6.152, -0.001, -7.241], [-4.616, -2.665, -5.344], [-6.157, 0.0, -5.343], [-3.078, -0.001, -5.344], [-4.615, 2.661, -5.343], [0.001, 0.001, -5.343], [-1.54, 2.664, -5.347], [-3.078, 5.328, -5.344], [-6.152, -3.552, -4.723], [-1.54, 4.441, -4.723], [-4.616, -0.888, -4.724], [-6.154, 1.776, -4.722], [-1.538, -0.888, -4.724], [-3.077, 1.774, -4.723], [-4.616, 4.44, -4.724], [-6.153, -3.553, -2.831], [-1.538, 4.441, -2.831], [-4.615, -0.888, -2.831], [-6.153, 1.776, -2.831], [-1.538, -0.888, -2.831], [-3.077, 1.776, -2.831], [-4.615, 4.441, -2.831], [-1.538, 0.888, -2.204], [-3.077, 3.553, -2.204], [-6.153, -1.776, -2.204], [-1.538, 6.217, -2.204], [-3.077, -1.776, -2.204], [-4.615, 0.888, -2.204], [-6.153, 3.553, -2.204], [-1.538, 0.888, -0.317], [-3.077, 3.553, -0.317], [-6.153, -1.776, -0.317], [-1.538, 6.217, -0.317], [-3.077, -1.776, -0.317], [-4.615, 0.888, -0.317], [-6.153, 3.553, -0.317], [-4.615, -2.664, 0.314], [-6.153, 0.0, 0.314], [-3.077, 0.0, 0.314], [-4.615, 2.664, 0.314], [0.0, 0.0, 0.314], [-1.538, 2.664, 0.314], [-3.077, 5.329, 0.314], [-4.615, -2.664, 2.206], [-6.153, 0.0, 2.206], [-3.077, 0.0, 2.206], [-4.615, 2.664, 2.206], [0.0, 0.0, 2.206], [-1.538, 2.664, 2.206], [-3.077, 5.329, 2.206], [-1.538, 0.888, 2.831], [-3.077, 3.553, 2.831], [-6.153, -1.776, 2.831], [-1.538, 6.217, 2.831], [-3.077, -1.776, 2.831], [-4.615, 0.888, 2.831], [-6.153, 3.553, 2.831], [-1.537, 0.889, 4.724], [-3.076, 3.553, 4.724], [-6.153, -1.775, 4.724], [-1.538, 6.217, 4.725], [-3.076, -1.776, 4.724], [-4.614, 0.889, 4.725], [-6.154, 3.553, 4.725], [-6.153, -3.552, 5.344], [-1.538, 4.44, 5.344], [-4.614, -0.888, 5.344], [-6.153, 1.776, 5.344], [-1.538, -0.888, 5.343], [-3.076, 1.777, 5.344], [-4.615, 4.44, 5.344], [-4.616, 4.442, 7.241], [-1.538, 4.442, 7.242], [-1.537, -0.887, 7.241], [-4.615, -0.886, 7.241], [-6.154, -3.551, 7.242], [-3.076, 1.778, 7.242], [-6.154, 1.778, 7.243], [-4.615, -2.663, 7.858], [-3.077, 5.33, 7.859], [-3.076, 0.002, 7.859], [-6.154, 0.002, 7.861], [-4.615, 2.665, 7.86], [-7.691, 2.667, 7.861], [-1.539, 2.666, 7.862], [-3.076, 5.33, 9.768], [-4.617, -2.663, 9.768], [-3.078, 0.003, 9.768], [-4.617, 2.665, 9.772], [-6.155, 0.003, 9.773], [-7.692, 2.667, 9.773], [-1.54, 2.666, 9.776], [-4.615, 4.444, 10.382], [-1.54, -0.886, 10.383], [-4.615, -0.888, 10.383], [-3.079, 1.777, 10.393], [-1.539, 4.444, 10.393], [-6.154, 1.779, 10.394], [-6.152, -3.551, 10.394], [-4.609, 4.439, 12.997], [-1.536, -0.888, 12.997], [-4.611, -0.892, 12.998], [-3.074, 1.775, 13.02], [-6.15, -3.554, 13.022], [-1.534, 4.44, 13.022], [-6.15, 1.775, 13.025], [-1.511, 2.67, 16.732], [-4.588, 0.035, 16.718], [-2.263, 6.669, 16.728], [-5.396, 4.003, 16.726], [-3.052, -1.761, 18.34], [-6.142, -4.435, 18.396], [-3.827, 2.251, 18.369], [-6.884, -0.437, 18.371], [-2.333, 0.451, 21.094], [-5.348, -2.181, 21.102], [-3.054, 4.455, 21.022], [-6.112, 1.756, 21.104], [-5.342, 4.009, 22.693], [-2.298, 6.666, 22.69], [-4.598, 0.009, 22.82], [-1.531, 2.686, 22.688]]}, "structure_relaxed_in_r2scan": {"lattice_angstrom": [[-1.538, 7.993, 0.0], [-6.153, -5.329, 0.0], [-1.462, 1.828, 39.176]], "species": ["Sb", "Sb", "Sb", "Sb", "Sb", "Sb", "C", "C", "C", "C", "C", "C", "C", "Si", "Si", "Si", "Si", "Si", "Si", "Si", "C", "C", "C", "C", "C", "C", "C", "Si", "Si", "Si", "Si", "Si", "Si", "Si", "C", "C", "C", "C", "C", "C", "C", "Si", "Si", "Si", "Si", "Si", "Si", "Si", "C", "C", "C", "C", "C", "C", "C", "Si", "Si", "Si", "Si", "Si", "Si", "Si", "C", "C", "C", "C", "C", "C", "C", "Si", "Si", "Si", "Si", "Si", "Si", "Si", "C", "C", "C", "C", "C", "C", "C", "Si", "Si", "Si", "Si", "Si", "Si", "Si", "C", "C", "C", "C", "C", "C", "C", "Si", "Si", "Si", "Si", "Si", "Si", "Si", "C", "C", "C", "C", "C", "C", "C", "Si", "Si", "Si", "Si", "Si", "Si", "Si", "C", "C", "C", "C", "C", "C", "C", "Si", "Si", "Si", "Si", "Si", "Si", "Si", "Sb", "Sb", "Sb", "Sb", "Sb", "Sb", "Sb", "Sb", "Sb", "Sb", "Sb", "Sb", "Sb", "Sb", "Sb", "Sb", "Sb", "Sb", "Sb", "Sb", "Sb", "Sb", "Sb"], "cartesian_positions_angstrom": [[-6.047, -1.824, -12.548], [-1.644, 0.782, -12.538], [-3.126, 3.705, -12.529], [-4.568, 0.75, -12.538], [-1.656, 6.271, -12.544], [-6.048, 3.668, -12.538], [-6.149, -1.781, -10.361], [-4.614, 0.876, -10.359], [-1.547, 0.883, -10.353], [-6.14, 3.558, -10.355], [-1.541, 6.227, -10.36], [-3.079, 3.562, -10.352], [-3.074, -1.778, -10.347], [-1.581, -0.91, -9.772], [-4.572, -0.918, -9.776], [-4.613, 4.49, -9.765], [-6.15, 1.778, -9.767], [-1.533, 4.445, -9.762], [-6.153, -3.559, -9.762], [-3.08, 1.778, -9.759], [-6.152, 1.776, -7.873], [-6.154, -3.553, -7.871], [-1.536, 4.442, -7.872], [-3.078, 1.777, -7.869], [-4.62, -0.888, -7.865], [-4.613, 4.435, -7.859], [-1.533, -0.886, -7.863], [-4.611, -2.664, -7.241], [-3.078, 5.332, -7.24], [-3.076, -0.005, -7.243], [-1.538, 2.665, -7.242], [-6.154, -5.331, -7.242], [-4.616, 2.666, -7.24], [-6.15, -0.001, -7.242], [-4.615, -2.665, -5.343], [-6.155, 0.001, -5.343], [-3.076, -0.0, -5.344], [-4.615, 2.661, -5.342], [0.002, 0.001, -5.343], [-1.538, 2.664, -5.345], [-3.076, 5.328, -5.342], [-6.152, -3.552, -4.723], [-1.538, 4.441, -4.723], [-4.615, -0.888, -4.724], [-6.153, 1.776, -4.722], [-1.537, -0.888, -4.724], [-3.077, 1.775, -4.723], [-4.615, 4.439, -4.724], [-6.153, -3.553, -2.831], [-1.538, 4.441, -2.831], [-4.615, -0.888, -2.831], [-6.153, 1.776, -2.831], [-1.538, -0.888, -2.831], [-3.077, 1.776, -2.831], [-4.615, 4.441, -2.831], [-1.538, 0.888, -2.204], [-3.077, 3.553, -2.204], [-6.153, -1.776, -2.204], [-1.538, 6.217, -2.204], [-3.077, -1.776, -2.204], [-4.615, 0.888, -2.204], [-6.153, 3.553, -2.204], [-1.538, 0.888, -0.317], [-3.077, 3.553, -0.317], [-6.153, -1.776, -0.317], [-1.538, 6.217, -0.317], [-3.077, -1.776, -0.317], [-4.615, 0.888, -0.317], [-6.153, 3.553, -0.317], [-4.615, -2.664, 0.314], [-6.153, 0.0, 0.314], [-3.077, 0.0, 0.314], [-4.615, 2.664, 0.314], [0.0, 0.0, 0.314], [-1.538, 2.664, 0.314], [-3.077, 5.329, 0.314], [-4.615, -2.664, 2.206], [-6.153, 0.0, 2.206], [-3.077, 0.0, 2.206], [-4.615, 2.664, 2.206], [0.0, 0.0, 2.206], [-1.538, 2.664, 2.206], [-3.077, 5.329, 2.206], [-1.538, 0.888, 2.831], [-3.077, 3.553, 2.831], [-6.153, -1.776, 2.831], [-1.538, 6.217, 2.831], [-3.077, -1.776, 2.831], [-4.615, 0.888, 2.831], [-6.153, 3.553, 2.831], [-1.539, 0.888, 4.722], [-3.078, 3.552, 4.722], [-6.154, -1.776, 4.722], [-1.539, 6.216, 4.722], [-3.077, -1.777, 4.722], [-4.616, 0.888, 4.722], [-6.154, 3.552, 4.722], [-6.154, -3.553, 5.341], [-1.539, 4.44, 5.341], [-4.616, -0.888, 5.341], [-6.154, 1.776, 5.341], [-1.538, -0.888, 5.341], [-3.077, 1.776, 5.341], [-4.616, 4.44, 5.341], [-4.615, 4.439, 7.234], [-1.539, 4.439, 7.234], [-1.538, -0.888, 7.234], [-4.617, -0.889, 7.234], [-6.155, -3.553, 7.234], [-3.077, 1.776, 7.234], [-6.154, 1.775, 7.234], [-4.616, -2.666, 7.856], [-3.077, 5.328, 7.856], [-3.078, -0.0, 7.855], [-6.155, -0.0, 7.858], [-4.615, 2.662, 7.858], [-7.691, 2.664, 7.858], [-1.539, 2.663, 7.859], [-3.077, 5.327, 9.757], [-4.615, -2.667, 9.757], [-3.078, -0.001, 9.756], [-4.615, 2.661, 9.762], [-6.155, -0.001, 9.761], [-7.69, 2.663, 9.761], [-1.538, 2.662, 9.766], [-4.615, 4.44, 10.375], [-1.54, -0.889, 10.373], [-4.616, -0.891, 10.374], [-3.078, 1.772, 10.384], [-1.54, 4.44, 10.382], [-6.154, 1.774, 10.384], [-6.152, -3.555, 10.383], [-4.614, 4.433, 12.987], [-1.543, -0.898, 12.981], [-4.625, -0.911, 12.981], [-3.09, 1.755, 13.008], [-6.161, -3.572, 13.005], [-1.541, 4.429, 13.004], [-6.158, 1.767, 13.008], [-1.572, 2.547, 16.612], [-4.619, -0.081, 16.647], [-2.298, 6.533, 16.634], [-5.443, 3.868, 16.621], [-3.091, -1.903, 18.218], [-6.204, -4.55, 18.263], [-3.867, 2.147, 18.269], [-6.923, -0.583, 18.254], [-2.277, 0.568, 21.49], [-5.296, -2.047, 21.49], [-3.017, 4.575, 21.472], [-6.104, 1.876, 21.479], [-5.33, 4.116, 23.082], [-2.261, 6.792, 23.108], [-4.56, 0.153, 23.166], [-1.466, 2.8, 23.08]]}}, {"contact_face": "(10-11)", "contact_strains_percent": [6.3, -1.6], "area_angstrom2": 73.8, "formula": "C81Sb31Si81", "electron_barrier_eV": 0.98, "hole_barrier_eV": 1.92, "interface_energy_J_per_m2": 1.65, "rough_electron_barrier_at_the_opposite_face_eV": 1.67, "k_mesh": [4, 4, 1], "largest_force_eV_per_angstrom": 0.157, "relaxation_settled": true, "thickest_mixed_layer_angstrom": 0.0, "contact_atoms": 31, "contact_atoms_over_3.6_angstrom_from_the_semiconductors": 16, "structure_from_the_learned_potential": {"lattice_angstrom": [[9.23, 0.0, 0.0], [-4.615, 7.993, 0.0], [4.667, -0.041, 37.148]], "species": ["Sb", "Sb", "Sb", "Sb", "Sb", "Sb", "Sb", "Sb", "C", "C", "C", "C", "C", "C", "C", "C", "C", "Si", "Si", "Si", "Si", "Si", "Si", "Si", "Si", "Si", "C", "C", "C", "C", "C", "C", "C", "C", "C", "Si", "Si", "Si", "Si", "Si", "Si", "Si", "Si", "Si", "C", "C", "C", "C", "C", "C", "C", "C", "C", "Si", "Si", "Si", "Si", "Si", "Si", "Si", "Si", "Si", "C", "C", "C", "C", "C", "C", "C", "C", "C", "Si", "Si", "Si", "Si", "Si", "Si", "Si", "Si", "Si", "C", "C", "C", "C", "C", "C", "C", "C", "C", "Si", "Si", "Si", "Si", "Si", "Si", "Si", "Si", "Si", "C", "C", "C", "C", "C", "C", "C", "C", "C", "Si", "Si", "Si", "Si", "Si", "Si", "Si", "Si", "Si", "C", "C", "C", "C", "C", "C", "C", "C", "C", "Si", "Si", "Si", "Si", "Si", "Si", "Si", "Si", "Si", "C", "C", "C", "C", "C", "C", "C", "C", "C", "Si", "Si", "Si", "Si", "Si", "Si", "Si", "Si", "Si", "C", "C", "C", "C", "C", "C", "C", "C", "C", "Si", "Si", "Si", "Si", "Si", "Si", "Si", "Si", "Si", "Sb", "Sb", "Sb", "Sb", "Sb", "Sb", "Sb", "Sb", "Sb", "Sb", "Sb", "Sb", "Sb", "Sb", "Sb", "Sb", "Sb", "Sb", "Sb", "Sb", "Sb", "Sb", "Sb"], "cartesian_positions_angstrom": [[3.078, 3.549, -12.599], [-1.539, 6.214, -12.598], [-0.034, 3.491, -12.561], [6.192, 3.488, -12.56], [1.474, 0.886, -12.563], [4.687, 0.884, -12.561], [4.582, 6.272, -12.564], [1.574, 6.275, -12.562], [3.075, 3.552, -10.379], [-1.54, 6.216, -10.375], [-0.003, 3.547, -10.358], [6.153, 3.547, -10.357], [4.618, 0.888, -10.358], [1.532, 0.888, -10.359], [4.61, 6.219, -10.358], [1.54, 6.219, -10.357], [7.69, 0.888, -10.333], [-0.05, 1.748, -9.785], [6.2, 1.748, -9.782], [3.075, 1.773, -9.769], [4.615, 4.441, -9.768], [3.075, 7.16, -9.784], [-1.54, 4.436, -9.763], [1.535, 4.441, -9.768], [0.002, 7.106, -9.764], [-3.082, 7.106, -9.765], [3.076, 1.777, -7.877], [-1.539, 4.441, -7.872], [4.612, 4.44, -7.876], [1.539, 4.44, -7.876], [-0.002, 7.104, -7.873], [-3.078, 7.104, -7.873], [6.145, 1.78, -7.865], [0.006, 1.78, -7.866], [3.076, 7.097, -7.865], [7.69, 2.656, -7.241], [4.616, 2.662, -7.241], [1.534, 2.662, -7.241], [9.222, 0.003, -7.242], [6.159, 0.003, -7.241], [-3.079, 5.328, -7.24], [0.0, 5.328, -7.24], [3.075, 5.332, -7.24], [3.075, 0.0, -7.241], [-0.0, -0.001, -5.344], [7.69, 2.665, -5.344], [6.151, 5.329, -5.346], [-1.54, 7.994, -5.346], [1.539, 2.665, -5.344], [-0.001, 5.328, -5.345], [1.536, 7.993, -5.344], [4.612, 2.665, -5.345], [3.075, 5.327, -5.344], [3.076, 7.105, -4.723], [6.152, 1.776, -4.723], [4.613, 4.44, -4.721], [-3.078, 7.106, -4.722], [-0.0, 1.776, -4.723], [-1.539, 4.44, -4.722], [-0.0, 7.106, -4.722], [3.076, 1.777, -4.721], [1.539, 4.44, -4.721], [3.077, 7.105, -2.831], [6.153, 1.776, -2.831], [4.615, 4.441, -2.831], [-3.077, 7.105, -2.831], [0.0, 1.776, -2.831], [-1.538, 4.441, -2.831], [0.0, 7.105, -2.831], [3.077, 1.776, -2.831], [1.538, 4.441, -2.831], [1.538, 6.217, -2.204], [4.615, 0.888, -2.204], [3.077, 3.553, -2.204], [4.615, 6.217, -2.204], [7.692, 0.888, -2.204], [6.153, 3.553, -2.204], [-1.538, 6.217, -2.204], [1.538, 0.888, -2.204], [0.0, 3.553, -2.204], [1.538, 6.217, -0.317], [4.615, 0.888, -0.317], [3.077, 3.553, -0.317], [4.615, 6.217, -0.317], [7.692, 0.888, -0.317], [6.153, 3.553, -0.317], [-1.538, 6.217, -0.317], [1.538, 0.888, -0.317], [0.0, 3.553, -0.317], [0.0, 0.0, 0.314], [7.692, 2.664, 0.314], [6.153, 5.329, 0.314], [-1.538, 7.993, 0.314], [1.538, 2.664, 0.314], [0.0, 5.329, 0.314], [1.538, 7.993, 0.314], [4.615, 2.664, 0.314], [3.077, 5.329, 0.314], [0.0, 0.0, 2.206], [7.692, 2.664, 2.206], [6.153, 5.329, 2.206], [-1.538, 7.993, 2.206], [1.538, 2.664, 2.206], [0.0, 5.329, 2.206], [1.538, 7.993, 2.206], [4.615, 2.664, 2.206], [3.077, 5.329, 2.206], [1.538, 6.217, 2.831], [4.615, 0.888, 2.831], [3.077, 3.553, 2.831], [4.615, 6.217, 2.831], [7.692, 0.888, 2.831], [6.153, 3.553, 2.831], [-1.538, 6.217, 2.831], [1.538, 0.888, 2.831], [0.0, 3.553, 2.831], [1.535, 6.221, 4.723], [4.617, 0.886, 4.724], [3.078, 3.554, 4.722], [4.617, 6.22, 4.724], [7.692, 0.889, 4.715], [6.157, 3.554, 4.724], [-1.539, 6.219, 4.731], [1.538, 0.886, 4.724], [-0.004, 3.555, 4.723], [3.076, 7.11, 5.339], [6.157, 1.775, 5.341], [4.62, 4.442, 5.341], [-3.076, 7.106, 5.359], [-0.004, 1.775, 5.339], [-1.539, 4.445, 5.358], [-0.003, 7.105, 5.358], [3.079, 1.773, 5.34], [1.534, 4.444, 5.338], [1.534, 4.445, 7.224], [3.075, 7.116, 7.227], [4.622, 4.44, 7.231], [-0.009, 1.774, 7.227], [3.082, 1.773, 7.23], [6.163, 1.772, 7.232], [-0.006, 7.104, 7.265], [-1.539, 4.45, 7.265], [-3.077, 7.107, 7.266], [3.079, 5.335, 7.823], [1.535, 2.662, 7.823], [4.626, 2.66, 7.84], [1.536, 7.993, 7.869], [-1.538, 2.669, 7.869], [4.609, 7.998, 7.871], [-1.542, 8.002, 7.896], [0.008, 5.326, 7.896], [6.145, 5.33, 7.896], [3.082, 5.34, 9.689], [1.534, 2.657, 9.689], [4.638, 2.652, 9.722], [-1.537, 2.675, 9.774], [1.532, 7.99, 9.774], [9.213, 0.011, 9.784], [3.066, 0.02, 9.828], [6.131, 5.329, 9.829], [0.02, 5.318, 9.832], [1.61, 4.401, 10.373], [3.064, 7.087, 10.377], [3.076, 1.845, 10.387], [4.555, 4.408, 10.388], [0.012, 1.8, 10.378], [6.166, 1.771, 10.397], [-0.0, 7.112, 10.438], [-1.543, 4.441, 10.438], [-3.103, 7.122, 10.442], [3.029, 3.59, 12.566], [0.135, 1.984, 12.989], [2.972, 6.885, 12.989], [6.35, 1.666, 13.036], [-1.57, 4.525, 13.048], [-0.081, 7.092, 13.048], [-3.173, 7.166, 13.062], [5.388, 4.842, 16.245], [7.753, 0.839, 16.372], [0.858, 4.843, 16.256], [3.133, 0.9, 16.224], [0.861, 2.2, 17.684], [-1.488, 6.202, 17.598], [5.411, 2.197, 17.679], [3.131, 6.151, 17.704], [3.128, 3.483, 19.87], [0.782, 7.539, 19.842], [-1.487, 3.53, 19.797], [-3.749, 7.534, 19.846], [7.744, 0.866, 21.187], [5.455, 4.854, 21.202], [3.135, 0.842, 21.328], [0.801, 4.854, 21.196]]}, "structure_relaxed_in_r2scan": {"lattice_angstrom": [[9.23, 0.0, 0.0], [-4.615, 7.993, 0.0], [4.549, 0.015, 37.234]], "species": ["Sb", "Sb", "Sb", "Sb", "Sb", "Sb", "Sb", "Sb", "C", "C", "C", "C", "C", "C", "C", "C", "C", "Si", "Si", "Si", "Si", "Si", "Si", "Si", "Si", "Si", "C", "C", "C", "C", "C", "C", "C", "C", "C", "Si", "Si", "Si", "Si", "Si", "Si", "Si", "Si", "Si", "C", "C", "C", "C", "C", "C", "C", "C", "C", "Si", "Si", "Si", "Si", "Si", "Si", "Si", "Si", "Si", "C", "C", "C", "C", "C", "C", "C", "C", "C", "Si", "Si", "Si", "Si", "Si", "Si", "Si", "Si", "Si", "C", "C", "C", "C", "C", "C", "C", "C", "C", "Si", "Si", "Si", "Si", "Si", "Si", "Si", "Si", "Si", "C", "C", "C", "C", "C", "C", "C", "C", "C", "Si", "Si", "Si", "Si", "Si", "Si", "Si", "Si", "Si", "C", "C", "C", "C", "C", "C", "C", "C", "C", "Si", "Si", "Si", "Si", "Si", "Si", "Si", "Si", "Si", "C", "C", "C", "C", "C", "C", "C", "C", "C", "Si", "Si", "Si", "Si", "Si", "Si", "Si", "Si", "Si", "C", "C", "C", "C", "C", "C", "C", "C", "C", "Si", "Si", "Si", "Si", "Si", "Si", "Si", "Si", "Si", "Sb", "Sb", "Sb", "Sb", "Sb", "Sb", "Sb", "Sb", "Sb", "Sb", "Sb", "Sb", "Sb", "Sb", "Sb", "Sb", "Sb", "Sb", "Sb", "Sb", "Sb", "Sb", "Sb"], "cartesian_positions_angstrom": [[3.144, 3.504, -12.6], [-1.603, 6.264, -12.593], [0.006, 3.566, -12.524], [6.254, 3.464, -12.537], [1.405, 0.923, -12.542], [4.759, 0.845, -12.538], [4.524, 6.302, -12.543], [1.535, 6.202, -12.524], [3.087, 3.546, -10.387], [-1.547, 6.223, -10.378], [0.005, 3.553, -10.346], [6.165, 3.544, -10.353], [4.63, 0.883, -10.355], [1.529, 0.895, -10.358], [4.605, 6.22, -10.358], [1.542, 6.212, -10.345], [7.694, 0.887, -10.355], [-0.049, 1.75, -9.774], [6.207, 1.746, -9.772], [3.082, 1.77, -9.77], [4.622, 4.439, -9.77], [3.075, 7.161, -9.775], [-1.536, 4.442, -9.758], [1.548, 4.435, -9.755], [0.001, 7.103, -9.758], [-3.086, 7.111, -9.764], [3.078, 1.776, -7.876], [-1.538, 4.444, -7.869], [4.615, 4.44, -7.876], [1.545, 4.437, -7.868], [-0.002, 7.103, -7.869], [-3.08, 7.107, -7.873], [6.148, 1.78, -7.862], [0.004, 1.783, -7.864], [3.074, 7.099, -7.864], [7.69, 2.66, -7.241], [4.618, 2.662, -7.242], [1.536, 2.661, -7.24], [9.221, 0.005, -7.242], [6.157, 0.003, -7.241], [-3.078, 5.33, -7.242], [0.002, 5.328, -7.239], [3.079, 5.333, -7.24], [3.075, 0.0, -7.242], [-0.001, 0.001, -5.344], [7.69, 2.666, -5.343], [6.152, 5.33, -5.346], [-1.54, 7.994, -5.346], [1.54, 2.665, -5.342], [0.001, 5.329, -5.344], [1.536, 7.994, -5.342], [4.612, 2.666, -5.344], [3.077, 5.328, -5.342], [3.076, 7.105, -4.723], [6.152, 1.777, -4.723], [4.613, 4.44, -4.721], [-3.079, 7.106, -4.723], [-0.0, 1.777, -4.723], [-1.539, 4.441, -4.722], [0.0, 7.106, -4.722], [3.076, 1.778, -4.721], [1.54, 4.44, -4.721], [3.077, 7.105, -2.831], [6.153, 1.776, -2.831], [4.615, 4.441, -2.831], [-3.077, 7.105, -2.831], [0.0, 1.776, -2.831], [-1.538, 4.441, -2.831], [0.0, 7.105, -2.831], [3.077, 1.776, -2.831], [1.538, 4.441, -2.831], [1.538, 6.217, -2.204], [4.615, 0.888, -2.204], [3.077, 3.553, -2.204], [4.615, 6.217, -2.204], [7.692, 0.888, -2.204], [6.153, 3.553, -2.204], [-1.538, 6.217, -2.204], [1.538, 0.888, -2.204], [0.0, 3.553, -2.204], [1.538, 6.217, -0.317], [4.615, 0.888, -0.317], [3.077, 3.553, -0.317], [4.615, 6.217, -0.317], [7.692, 0.888, -0.317], [6.153, 3.553, -0.317], [-1.538, 6.217, -0.317], [1.538, 0.888, -0.317], [0.0, 3.553, -0.317], [0.0, 0.0, 0.314], [7.692, 2.664, 0.314], [6.153, 5.329, 0.314], [-1.538, 7.993, 0.314], [1.538, 2.664, 0.314], [0.0, 5.329, 0.314], [1.538, 7.993, 0.314], [4.615, 2.664, 0.314], [3.077, 5.329, 0.314], [0.0, 0.0, 2.206], [7.692, 2.664, 2.206], [6.153, 5.329, 2.206], [-1.538, 7.993, 2.206], [1.538, 2.664, 2.206], [0.0, 5.329, 2.206], [1.538, 7.993, 2.206], [4.615, 2.664, 2.206], [3.077, 5.329, 2.206], [1.538, 6.217, 2.831], [4.615, 0.888, 2.831], [3.077, 3.553, 2.831], [4.615, 6.217, 2.831], [7.692, 0.888, 2.831], [6.153, 3.553, 2.831], [-1.538, 6.217, 2.831], [1.538, 0.888, 2.831], [0.0, 3.553, 2.831], [1.538, 6.219, 4.723], [4.616, 0.886, 4.724], [3.077, 3.552, 4.722], [4.619, 6.22, 4.723], [7.692, 0.888, 4.711], [6.158, 3.554, 4.723], [-1.535, 6.219, 4.729], [1.537, 0.885, 4.723], [-0.003, 3.553, 4.723], [3.078, 7.112, 5.338], [6.159, 1.774, 5.338], [4.62, 4.443, 5.339], [-3.072, 7.104, 5.357], [-0.005, 1.773, 5.339], [-1.537, 4.445, 5.357], [0.001, 7.106, 5.359], [3.075, 1.772, 5.342], [1.534, 4.441, 5.34], [1.532, 4.439, 7.226], [3.08, 7.115, 7.223], [4.619, 4.443, 7.224], [-0.011, 1.771, 7.226], [3.072, 1.771, 7.23], [6.162, 1.774, 7.225], [0.004, 7.108, 7.266], [-1.536, 4.45, 7.264], [-3.067, 7.102, 7.263], [3.074, 5.335, 7.824], [1.524, 2.657, 7.841], [4.618, 2.66, 7.828], [1.549, 7.999, 7.875], [-1.539, 2.669, 7.867], [4.62, 7.991, 7.866], [-1.531, 8.003, 7.9], [0.013, 5.329, 7.896], [6.143, 5.324, 7.897], [3.069, 5.339, 9.686], [1.504, 2.648, 9.72], [4.617, 2.656, 9.692], [-1.542, 2.678, 9.773], [1.563, 8.008, 9.793], [9.242, -0.007, 9.768], [3.093, 0.02, 9.838], [6.13, 5.318, 9.838], [0.025, 5.331, 9.83], [1.6, 4.401, 10.39], [3.101, 7.079, 10.372], [3.067, 1.851, 10.393], [4.537, 4.4, 10.383], [-0.02, 1.764, 10.39], [6.139, 1.808, 10.376], [0.035, 7.121, 10.443], [-1.531, 4.446, 10.426], [-3.07, 7.112, 10.434], [3.087, 3.566, 12.528], [-0.292, 1.586, 13.032], [3.305, 6.838, 12.968], [6.031, 2.052, 12.997], [-1.498, 4.584, 13.046], [0.21, 7.166, 13.064], [-2.932, 7.096, 13.049], [5.416, 4.82, 16.212], [7.744, 0.815, 16.324], [0.855, 4.82, 16.202], [3.133, 0.858, 16.179], [0.854, 2.173, 17.66], [-1.474, 6.17, 17.583], [5.408, 2.176, 17.664], [3.132, 6.118, 17.682], [3.06, 3.517, 19.913], [0.729, 7.549, 19.895], [-1.552, 3.548, 19.858], [-3.834, 7.56, 19.899], [7.67, 0.894, 21.284], [5.379, 4.881, 21.286], [3.061, 0.869, 21.369], [0.735, 4.879, 21.294]]}}, {"contact_face": "(0001)", "contact_strains_percent": [6.3, 6.3], "area_angstrom2": 73.8, "formula": "C81Sb33Si81", "electron_barrier_eV": 0.49, "hole_barrier_eV": 2.42, "interface_energy_J_per_m2": 1.49, "rough_electron_barrier_at_the_opposite_face_eV": 1.67, "k_mesh": [4, 4, 1], "largest_force_eV_per_angstrom": 0.066, "relaxation_settled": true, "thickest_mixed_layer_angstrom": 0.0, "contact_atoms": 33, "contact_atoms_over_3.6_angstrom_from_the_semiconductors": 16, "structure_from_the_learned_potential": {"lattice_angstrom": [[9.23, 0.0, 0.0], [-4.615, 7.993, 0.0], [0.719, 2.19, 37.53]], "species": ["Sb", "Sb", "Sb", "Sb", "Sb", "Sb", "Sb", "Sb", "C", "C", "C", "C", "C", "C", "C", "C", "C", "Si", "Si", "Si", "Si", "Si", "Si", "Si", "Si", "Si", "C", "C", "C", "C", "C", "C", "C", "C", "C", "Si", "Si", "Si", "Si", "Si", "Si", "Si", "Si", "Si", "C", "C", "C", "C", "C", "C", "C", "C", "C", "Si", "Si", "Si", "Si", "Si", "Si", "Si", "Si", "Si", "C", "C", "C", "C", "C", "C", "C", "C", "C", "Si", "Si", "Si", "Si", "Si", "Si", "Si", "Si", "Si", "C", "C", "C", "C", "C", "C", "C", "C", "C", "Si", "Si", "Si", "Si", "Si", "Si", "Si", "Si", "Si", "C", "C", "C", "C", "C", "C", "C", "C", "C", "Si", "Si", "Si", "Si", "Si", "Si", "Si", "Si", "Si", "C", "C", "C", "C", "C", "C", "C", "C", "C", "Si", "Si", "Si", "Si", "Si", "Si", "Si", "Si", "Si", "C", "C", "C", "C", "C", "C", "C", "C", "C", "Si", "Si", "Si", "Si", "Si", "Si", "Si", "Si", "Si", "C", "C", "C", "C", "C", "C", "C", "C", "C", "Si", "Si", "Si", "Si", "Si", "Si", "Si", "Si", "Si", "Sb", "Sb", "Sb", "Sb", "Sb", "Sb", "Sb", "Sb", "Sb", "Sb", "Sb", "Sb", "Sb", "Sb", "Sb", "Sb", "Sb", "Sb", "Sb", "Sb", "Sb", "Sb", "Sb", "Sb", "Sb"], "cartesian_positions_angstrom": [[4.618, 6.213, -12.605], [4.614, 0.883, -12.594], [3.011, 3.55, -12.563], [1.506, 6.154, -12.561], [1.504, 0.944, -12.564], [6.226, 3.547, -12.56], [-1.499, 6.15, -12.561], [7.728, 0.946, -12.562], [4.614, 6.216, -10.38], [4.613, 0.887, -10.375], [1.536, 6.212, -10.358], [-1.539, 6.212, -10.358], [3.071, 3.553, -10.359], [6.156, 3.553, -10.358], [1.533, 0.89, -10.359], [7.694, 0.89, -10.358], [-0.002, 3.552, -10.333], [1.489, 4.412, -9.784], [-1.492, 4.412, -9.782], [-0.001, 1.831, -9.784], [4.613, 4.437, -9.769], [-3.076, 7.106, -9.769], [3.073, 7.106, -9.769], [3.072, 1.777, -9.764], [-0.001, 7.1, -9.764], [6.155, 1.776, -9.764], [4.614, 4.442, -7.876], [-3.079, 7.104, -7.876], [3.077, 7.104, -7.876], [3.076, 1.775, -7.873], [-0.001, 7.105, -7.873], [6.152, 1.775, -7.873], [1.544, 4.444, -7.865], [-1.546, 4.444, -7.865], [-0.001, 1.768, -7.865], [-0.001, 5.321, -7.241], [1.531, 2.667, -7.241], [-1.533, 2.667, -7.241], [-3.075, 5.327, -7.24], [3.072, 5.326, -7.24], [-0.001, 0.003, -7.24], [4.614, 2.665, -7.24], [6.153, -0.001, -7.24], [3.075, -0.001, -7.24], [-0.001, -0.002, -5.344], [7.69, 2.664, -5.344], [6.15, 5.33, -5.344], [-1.54, 7.993, -5.346], [1.538, 2.664, -5.344], [-0.001, 5.329, -5.344], [1.537, 7.993, -5.345], [4.614, 2.664, -5.346], [3.077, 5.33, -5.344], [3.077, 7.104, -4.721], [6.154, 1.776, -4.722], [4.614, 4.442, -4.721], [-3.079, 7.104, -4.721], [-0.001, 1.776, -4.723], [-1.539, 4.441, -4.723], [-0.001, 7.104, -4.722], [3.075, 1.777, -4.722], [1.538, 4.441, -4.723], [3.077, 7.105, -2.831], [6.153, 1.776, -2.831], [4.615, 4.441, -2.831], [-3.077, 7.105, -2.831], [0.0, 1.776, -2.831], [-1.538, 4.441, -2.831], [0.0, 7.105, -2.831], [3.077, 1.776, -2.831], [1.538, 4.441, -2.831], [1.538, 6.217, -2.204], [4.615, 0.888, -2.204], [3.077, 3.553, -2.204], [4.615, 6.217, -2.204], [7.692, 0.888, -2.204], [6.153, 3.553, -2.204], [-1.538, 6.217, -2.204], [1.538, 0.888, -2.204], [0.0, 3.553, -2.204], [1.538, 6.217, -0.317], [4.615, 0.888, -0.317], [3.077, 3.553, -0.317], [4.615, 6.217, -0.317], [7.692, 0.888, -0.317], [6.153, 3.553, -0.317], [-1.538, 6.217, -0.317], [1.538, 0.888, -0.317], [0.0, 3.553, -0.317], [0.0, 0.0, 0.314], [7.692, 2.664, 0.314], [6.153, 5.329, 0.314], [-1.538, 7.993, 0.314], [1.538, 2.664, 0.314], [0.0, 5.329, 0.314], [1.538, 7.993, 0.314], [4.615, 2.664, 0.314], [3.077, 5.329, 0.314], [0.0, 0.0, 2.206], [7.692, 2.664, 2.206], [6.153, 5.329, 2.206], [-1.538, 7.993, 2.206], [1.538, 2.664, 2.206], [0.0, 5.329, 2.206], [1.538, 7.993, 2.206], [4.615, 2.664, 2.206], [3.077, 5.329, 2.206], [1.538, 6.217, 2.831], [4.615, 0.888, 2.831], [3.077, 3.553, 2.831], [4.615, 6.217, 2.831], [7.692, 0.888, 2.831], [6.153, 3.553, 2.831], [-1.538, 6.217, 2.831], [1.538, 0.888, 2.831], [0.0, 3.553, 2.831], [1.539, 6.218, 4.725], [4.616, 0.889, 4.725], [3.077, 3.554, 4.725], [4.615, 6.218, 4.724], [7.692, 0.888, 4.725], [6.153, 3.553, 4.725], [-1.538, 6.218, 4.726], [1.538, 0.889, 4.725], [0.0, 3.553, 4.726], [3.077, 7.106, 5.345], [6.154, 1.776, 5.344], [4.615, 4.442, 5.345], [-3.077, 7.105, 5.344], [-0.001, 1.776, 5.345], [-1.538, 4.441, 5.346], [0.001, 7.105, 5.344], [3.077, 1.777, 5.342], [1.538, 4.442, 5.344], [3.077, 1.778, 7.239], [-0.001, 1.777, 7.243], [6.155, 1.777, 7.243], [0.001, 7.106, 7.243], [4.615, 4.444, 7.243], [-3.078, 7.106, 7.243], [1.538, 4.444, 7.243], [-1.538, 4.442, 7.245], [3.077, 7.107, 7.244], [4.616, 2.667, 7.856], [-1.538, 7.994, 7.856], [1.537, 2.667, 7.857], [1.539, 7.995, 7.863], [-1.538, 2.667, 7.865], [-4.615, 7.995, 7.864], [-0.0, 5.33, 7.865], [3.077, 5.331, 7.864], [6.154, 5.331, 7.865], [4.616, 2.668, 9.76], [-1.539, 7.993, 9.761], [1.535, 2.668, 9.762], [1.538, 7.995, 9.774], [-1.539, 2.667, 9.777], [4.613, 7.995, 9.776], [-0.002, 5.33, 9.777], [3.075, 5.332, 9.775], [6.153, 5.331, 9.777], [3.076, 1.778, 10.362], [6.15, 1.779, 10.39], [-0.002, 7.109, 10.391], [4.614, 4.44, 10.391], [-3.075, 7.11, 10.392], [1.539, 4.44, 10.393], [0.002, 1.779, 10.393], [3.076, 7.107, 10.402], [-1.538, 4.443, 10.404], [3.082, 1.775, 12.966], [6.159, 1.774, 13.015], [0.003, 7.102, 13.015], [4.622, 4.439, 13.016], [-3.072, 7.104, 13.017], [1.542, 4.439, 13.019], [0.005, 1.775, 13.02], [3.081, 7.103, 13.041], [-1.534, 4.439, 13.042], [3.012, 1.745, 16.696], [0.73, 5.755, 16.631], [7.657, 1.737, 16.648], [5.328, 5.771, 16.648], [-1.578, 4.426, 18.024], [0.711, 0.419, 18.068], [3.02, 4.435, 18.045], [5.345, 0.41, 18.047], [0.718, 3.118, 20.226], [-1.553, 7.053, 20.226], [5.34, 3.081, 20.176], [2.995, 7.057, 20.227], [5.335, 5.731, 21.571], [7.632, 1.755, 21.571], [0.718, 5.745, 21.695], [3.036, 1.754, 21.563]]}, "structure_relaxed_in_r2scan": {"lattice_angstrom": [[9.23, 0.0, 0.0], [-4.615, 7.993, 0.0], [0.811, 2.138, 37.677]], "species": ["Sb", "Sb", "Sb", "Sb", "Sb", "Sb", "Sb", "Sb", "C", "C", "C", "C", "C", "C", "C", "C", "C", "Si", "Si", "Si", "Si", "Si", "Si", "Si", "Si", "Si", "C", "C", "C", "C", "C", "C", "C", "C", "C", "Si", "Si", "Si", "Si", "Si", "Si", "Si", "Si", "Si", "C", "C", "C", "C", "C", "C", "C", "C", "C", "Si", "Si", "Si", "Si", "Si", "Si", "Si", "Si", "Si", "C", "C", "C", "C", "C", "C", "C", "C", "C", "Si", "Si", "Si", "Si", "Si", "Si", "Si", "Si", "Si", "C", "C", "C", "C", "C", "C", "C", "C", "C", "Si", "Si", "Si", "Si", "Si", "Si", "Si", "Si", "Si", "C", "C", "C", "C", "C", "C", "C", "C", "C", "Si", "Si", "Si", "Si", "Si", "Si", "Si", "Si", "Si", "C", "C", "C", "C", "C", "C", "C", "C", "C", "Si", "Si", "Si", "Si", "Si", "Si", "Si", "Si", "Si", "C", "C", "C", "C", "C", "C", "C", "C", "C", "Si", "Si", "Si", "Si", "Si", "Si", "Si", "Si", "Si", "C", "C", "C", "C", "C", "C", "C", "C", "C", "Si", "Si", "Si", "Si", "Si", "Si", "Si", "Si", "Si", "Sb", "Sb", "Sb", "Sb", "Sb", "Sb", "Sb", "Sb", "Sb", "Sb", "Sb", "Sb", "Sb", "Sb", "Sb", "Sb", "Sb", "Sb", "Sb", "Sb", "Sb", "Sb", "Sb", "Sb", "Sb"], "cartesian_positions_angstrom": [[4.703, 6.166, -12.611], [4.535, 0.935, -12.591], [2.926, 3.59, -12.546], [1.551, 6.23, -12.527], [1.431, 1.0, -12.547], [6.323, 3.508, -12.542], [-1.414, 6.093, -12.541], [7.688, 0.872, -12.527], [4.628, 6.21, -10.392], [4.608, 0.893, -10.378], [1.546, 6.218, -10.347], [-1.524, 6.207, -10.357], [3.068, 3.559, -10.359], [6.17, 3.546, -10.357], [1.528, 0.893, -10.36], [7.696, 0.882, -10.346], [0.005, 3.55, -10.347], [1.492, 4.416, -9.774], [-1.484, 4.41, -9.771], [-0.001, 1.83, -9.774], [4.622, 4.434, -9.776], [-3.067, 7.104, -9.776], [3.09, 7.098, -9.757], [3.068, 1.782, -9.765], [0.005, 7.106, -9.761], [6.156, 1.772, -9.76], [4.616, 4.438, -7.878], [-3.072, 7.103, -7.878], [3.086, 7.102, -7.867], [3.074, 1.78, -7.872], [-0.0, 7.107, -7.87], [6.154, 1.773, -7.869], [1.545, 4.445, -7.862], [-1.543, 4.446, -7.861], [-0.004, 1.769, -7.862], [0.002, 5.324, -7.242], [1.53, 2.668, -7.242], [-1.534, 2.669, -7.242], [-3.074, 5.326, -7.244], [3.077, 5.326, -7.243], [0.006, 0.002, -7.243], [4.615, 2.663, -7.244], [6.155, -0.003, -7.243], [3.077, 0.004, -7.244], [0.001, -0.002, -5.344], [7.69, 2.665, -5.342], [6.15, 5.331, -5.344], [-1.54, 7.994, -5.345], [1.537, 2.665, -5.342], [-0.0, 5.33, -5.341], [1.541, 7.992, -5.345], [4.615, 2.666, -5.345], [3.079, 5.33, -5.343], [3.08, 7.104, -4.723], [6.154, 1.776, -4.724], [4.615, 4.442, -4.723], [-3.078, 7.105, -4.723], [-0.001, 1.775, -4.724], [-1.54, 4.442, -4.725], [0.001, 7.105, -4.724], [3.076, 1.778, -4.725], [1.539, 4.442, -4.724], [3.077, 7.105, -2.831], [6.153, 1.776, -2.831], [4.615, 4.441, -2.831], [-3.077, 7.105, -2.831], [0.0, 1.776, -2.831], [-1.538, 4.441, -2.831], [0.0, 7.105, -2.831], [3.077, 1.776, -2.831], [1.538, 4.441, -2.831], [1.538, 6.217, -2.204], [4.615, 0.888, -2.204], [3.077, 3.553, -2.204], [4.615, 6.217, -2.204], [7.692, 0.888, -2.204], [6.153, 3.553, -2.204], [-1.538, 6.217, -2.204], [1.538, 0.888, -2.204], [0.0, 3.553, -2.204], [1.538, 6.217, -0.317], [4.615, 0.888, -0.317], [3.077, 3.553, -0.317], [4.615, 6.217, -0.317], [7.692, 0.888, -0.317], [6.153, 3.553, -0.317], [-1.538, 6.217, -0.317], [1.538, 0.888, -0.317], [0.0, 3.553, -0.317], [0.0, 0.0, 0.314], [7.692, 2.664, 0.314], [6.153, 5.329, 0.314], [-1.538, 7.993, 0.314], [1.538, 2.664, 0.314], [0.0, 5.329, 0.314], [1.538, 7.993, 0.314], [4.615, 2.664, 0.314], [3.077, 5.329, 0.314], [0.0, 0.0, 2.206], [7.692, 2.664, 2.206], [6.153, 5.329, 2.206], [-1.538, 7.993, 2.206], [1.538, 2.664, 2.206], [0.0, 5.329, 2.206], [1.538, 7.993, 2.206], [4.615, 2.664, 2.206], [3.077, 5.329, 2.206], [1.538, 6.217, 2.831], [4.615, 0.888, 2.831], [3.077, 3.553, 2.831], [4.615, 6.217, 2.831], [7.692, 0.888, 2.831], [6.153, 3.553, 2.831], [-1.538, 6.217, 2.831], [1.538, 0.888, 2.831], [0.0, 3.553, 2.831], [1.537, 6.218, 4.725], [4.614, 0.89, 4.724], [3.076, 3.552, 4.724], [4.615, 6.218, 4.724], [7.691, 0.889, 4.724], [6.153, 3.553, 4.725], [-1.54, 6.217, 4.725], [1.537, 0.89, 4.724], [-0.001, 3.552, 4.725], [3.076, 7.106, 5.344], [6.153, 1.777, 5.345], [4.614, 4.442, 5.344], [-3.078, 7.107, 5.345], [-0.001, 1.776, 5.347], [-1.539, 4.441, 5.345], [-0.001, 7.107, 5.344], [3.076, 1.776, 5.345], [1.538, 4.441, 5.345], [3.075, 1.778, 7.24], [-0.003, 1.778, 7.243], [6.152, 1.778, 7.24], [-0.0, 7.105, 7.239], [4.613, 4.443, 7.239], [-3.079, 7.105, 7.241], [1.537, 4.444, 7.24], [-1.54, 4.442, 7.241], [3.074, 7.106, 7.24], [4.614, 2.667, 7.863], [-1.54, 7.993, 7.861], [1.536, 2.667, 7.863], [1.536, 7.995, 7.864], [-1.541, 2.667, 7.867], [-4.618, 7.994, 7.865], [-0.002, 5.33, 7.866], [3.075, 5.33, 7.867], [6.151, 5.33, 7.867], [4.613, 2.668, 9.765], [-1.542, 7.994, 9.764], [1.534, 2.666, 9.766], [1.536, 7.995, 9.771], [-1.54, 2.666, 9.774], [4.611, 7.996, 9.772], [-0.002, 5.33, 9.773], [3.073, 5.333, 9.774], [6.15, 5.332, 9.774], [3.074, 1.778, 10.382], [6.148, 1.779, 10.389], [-0.005, 7.109, 10.388], [4.611, 4.442, 10.391], [-3.079, 7.109, 10.392], [1.537, 4.44, 10.392], [-0.001, 1.779, 10.393], [3.074, 7.108, 10.396], [-1.541, 4.443, 10.394], [3.082, 1.773, 13.001], [6.156, 1.779, 13.019], [-0.002, 7.103, 13.018], [4.616, 4.442, 13.023], [-3.078, 7.107, 13.024], [1.542, 4.437, 13.026], [0.005, 1.778, 13.026], [3.073, 7.107, 13.035], [-1.536, 4.442, 13.029], [2.952, 1.791, 16.731], [0.671, 5.783, 16.709], [7.592, 1.784, 16.727], [5.271, 5.803, 16.718], [-1.635, 4.458, 18.12], [0.666, 0.451, 18.138], [2.974, 4.462, 18.126], [5.281, 0.446, 18.122], [0.766, 3.098, 20.364], [-1.537, 7.055, 20.368], [5.366, 3.072, 20.344], [3.044, 7.043, 20.361], [5.382, 5.725, 21.757], [7.684, 1.738, 21.732], [0.761, 5.728, 21.816], [3.076, 1.731, 21.758]]}}], "run_times": ["structure search with the learned potential PET-MAD, 3 runs (155 to 195 atoms): 574 to 662 s each on 16 vCPUs (Intel Xeon).", "r²SCAN relaxation in our DFT code, 3 runs (155 to 195 atoms): 103 to 358 s each on 16 vCPUs (AMD EPYC, Intel Xeon).", "r²SCAN single point in our DFT code (155 atoms): 368 s on 16 vCPUs (Intel Xeon).", "r²SCAN single point in our DFT code, 2 runs (193 to 195 atoms): 219 to 242 s each on 16 vCPUs (AMD EPYC, Intel Xeon)."]}